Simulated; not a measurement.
{"formula": "Nb3Al3N", "space_group": "Fd-3m", "property": "plasma frequency and Fermi velocity", "method": {"name": "r²SCAN", "program": "The DFT code and BoltzTraP2 26.3.1", "known_error": "In our tests on 28 metals, its plasma frequencies missed the measured ones by 13% in the median and were mostly too high, most of all in the magnets Fe and FeSn, at 1.7 and 2.6 times the measured."}, "notes": ["BoltzTraP2 interpolated the bands from 29 irreducible k-points. The sums over the Fermi surface are at 300 K, without spin–orbit coupling. The plasma frequency is Drude's, unscreened. All electrons are taken to have one mean free path λ, which isn't calculated. Correlations that make electrons heavier are left out."], "values": {"plasma_frequency_eV": 2.71, "rms_fermi_velocity_1e5_m_per_s": 3.03, "resistivity_times_mean_free_path_1e-16_ohm_m2": 21.2}, "structure": {"origin_choice": 2, "cell": {"a": 11.707}, "sites": [["Nb", "48f", 0.4311, 0.125, 0.125], ["Al", "16c", 0, 0, 0], ["Al", "32e", 0.2125, 0.2125, 0.2125], ["N", "16d", 0.5, 0.5, 0.5]], "relaxed_in": "r²SCAN", "starting_structure": "a calculated one from the Alexandria database"}, "ground_state": {"method": "r²SCAN", "program": "dft", "energy_above_hull_meV_per_atom": 42, "magnetic_order": "none"}, "notes_on_the_results": {"notes": ["On their own k-mesh, these sums have 0.44 states per eV and atom at the Fermi level."]}, "run_times": {"this_property": ["r²SCAN single point with band energies, 3 runs (28 atoms, 5×5×5 k-mesh): from 9 s (bands at 16 k-points) to 43 s (bands at 320 k-points) on 16 vCPUs (Intel Xeon), summing to 63 s.", "BoltzTraP2, band interpolation and Boltzmann transport, 2 runs (28 atoms, 7 bands): 3 s (16 irreducible k-points) and 3 s (29 irreducible k-points) on 4 vCPUs (AMD EPYC).", "Together these used 17 vCPU-minutes."]}}